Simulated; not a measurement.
{"formula": "Pd5AuP", "space_group": "P4/mmm", "property": "Mössbauer parameters", "of": {"nucleus": "197Au"}, "method": {"name": "r²SCAN", "program": "dft", "known_error": "Those of linear gold(I) were 11 to 38% too small, and those of square-planar gold(III) up to 1.9 mm/s off, most of all where the measured one is near zero."}, "notes": ["Spin–orbit coupling is left out, which can move the gradients at and beside Au. In our tests it moved some heavy elements' by next to nothing, and Bi's in Bi₂Se₃ by over half."], "values": {"sites": {"Au": {"isomer_shift_mm_per_s": null, "quadrupole_splitting_mm_per_s": 0.73, "Vzz_1e21_V_per_m2": 6.86, "asymmetry": 0, "Vzz_axis": "along c"}}}, "structure": {"cell": {"a": 3.928, "c": 6.966}, "sites": [["Pd", "1a", 0, 0, 0], ["Pd", "4i", 0, 0.5, 0.3011], ["Au", "1c", 0.5, 0.5, 0], ["P", "1d", 0.5, 0.5, 0.5]], "relaxed_in": "r²SCAN", "starting_structure": "a calculated one from the Alexandria database"}, "ground_state": {"method": "r²SCAN", "program": "dft", "energy_above_hull_meV_per_atom": 13, "magnetic_order": "none"}, "notes_on_the_results": {"notes": ["The parameters are for atoms at rest. Velocities are for the γ ray of 77.3 keV. The splitting has the sign of eQVzz, for the ground level's tabulated quadrupole moment Q of +547 mb (Stone, IAEA, INDC(NDS)-0833, 2021).", "At Au the isomer shift comes out as +1.23 mm/s.", "By Löwdin's projections in the DFT code, Au's d orbitals hold 9.72 electrons, and dxy + dx²−y² − (dxz + dyz)/2 − dz² is +0.01, with z along the axis of Vzz. These counts move charge from anions to cations, so they compare only between sites with like neighbours, and to about 0.03 electron. A positive imbalance makes Vzz more positive, but uneven p orbitals, which aren't counted, often outweigh it.", "The isomer shift is against a source in Pt, from the density at the nucleus by a straight line that is fitted to the measured shifts of 12 sites. It misses those by nearly a fifth of their range, so the shift isn't given as a value.", "The remaining notes are on the crystal's structure and ground state.", "The crystal lies 13 meV per atom above another structure of this formula, one built by analogy in space group P4/mmm too but with its atoms arranged differently."]}, "run_times": {"this_property": ["r²SCAN single point with electric field gradients (7 atoms, 3,600 k-points): 86 s on 4 vCPUs (Intel Xeon).", "r²SCAN single point with electric field gradients on a coarser k-mesh as a check (7 atoms, 1,728 k-points): 33 s on 4 vCPUs (Intel Xeon).", "r²SCAN single point (7 atoms, 810 k-points): 21 s on 4 vCPUs (AMD EPYC).", "Together these used 9.3 vCPU-minutes."]}}